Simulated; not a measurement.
{"formula": "MgRhIr2", "space_group": "Imma", "property": "electric field gradients and quadrupole couplings", "method": {"name": "r²SCAN", "program": "dft", "known_error": "These runs use's own PAW data, which differ from the ground state's."}, "notes": ["The gradients are for atoms at rest. Vzz is the tensor's principal value of largest size. A coupling is the size of eQVzz/h, for the isotope's tabulated quadrupole moment Q (Stone, IAEA, INDC(NDS)-0833, 2021). A site's number counts its element's sites in the structure's order.", "Spin–orbit coupling is left out, which can move the gradients at and beside Ir. In our tests it moved some heavy elements' by next to nothing, and Bi's in Bi₂Se₃ by over half."], "caution": "Some of these results are doubtful; see the notes after them.", "structure": {"cell": {"a": 5.482, "b": 7.641, "c": 5.465}, "sites": [["Mg", "4c", 0.25, 0.25, 0.25], ["Rh", "4a", 0, 0, 0], ["Ir", "4b", 0, 0, 0.5], ["Ir", "4d", 0.25, 0.25, 0.75]], "relaxed_in": "r²SCAN", "starting_structure": "a calculated one from the Alexandria database"}, "values": {"sites": {"Mg": {"Vzz_1e21_V_per_m2": 1.44, "asymmetry": 0.2, "isotope": "25Mg", "quadrupole_coupling_size_MHz": 6.91, "highest_NQR_line_MHz": 2.06}, "Rh": {"Vzz_1e21_V_per_m2": 1.74, "asymmetry": 0.87}, "Ir1": {"Vzz_1e21_V_per_m2": 4.01, "asymmetry": 0.17, "Vzz_axis": "at 36° to its shortest bond (to Mg)", "isotope": "191Ir", "quadrupole_coupling_size_MHz": 79.2, "highest_NQR_line_MHz": 39.8}, "Ir2": {"Vzz_1e21_V_per_m2": 6.71, "asymmetry": 0.76, "Vzz_axis": "towards a neighbouring Ir", "isotope": "191Ir", "quadrupole_coupling_size_MHz": 132, "highest_NQR_line_MHz": 72.3}}}, "ground_state": {"method": "r²SCAN", "program": "dft", "energy_above_hull_meV_per_atom": 50, "magnetic_order": "none"}, "notes_on_the_results": {"notes": ["At Ir1, a coarser mesh of k-points changes the gradient by 17%.", "At Ir2, a coarser mesh of k-points changes the gradient by 5%.", "By Löwdin's projections in the DFT code, Ir1's d orbitals hold 8.16 electrons, and dxy + dx²−y² − (dxz + dyz)/2 − dz² is −0.29, with z along the axis of Vzz; Ir2's d orbitals hold 7.96 electrons, and dxy + dx²−y² − (dxz + dyz)/2 − dz² is +0.23, with z along the axis of Vzz. These counts move charge from anions to cations, so they compare only between sites with like neighbours, and to about 0.03 electron. A positive imbalance makes Vzz more positive, but uneven p orbitals, which aren't counted, often outweigh it.", "The gradient at Ir1 and Ir2 is less sure than the known error says.", "At Mg and Rh, a coarser mesh of k-points may change the gradient by up to a quarter, or by 0.04 × 10²¹ V/m² where it is small.", "Where the asymmetry is near 1, Vzz's sign and axis say little.", "The remaining notes are on the crystal's structure and ground state.", "The crystal lies 50 meV per atom above another structure of this formula, one from OQMD in space group Imm2."]}, "run_times": {"this_property": ["r²SCAN single point with electric field gradients (8 atoms, 15×15×15 k-mesh): 3.5 min on 4 vCPUs (Intel Xeon).", "r²SCAN single point with electric field gradients on a coarser k-mesh as a check (8 atoms, 12×12×12 k-mesh): 30 s on 4 vCPUs (Intel Xeon).", "r²SCAN single point (8 atoms, 9×9×9 k-mesh): 45 s on 4 vCPUs (Intel Xeon).", "Together these used 19 vCPU-minutes."]}}